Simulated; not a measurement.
{"formula": "Ag2HgGeTe2Se2", "space_group": "C2", "property": "band gap", "method": {"name": "HSE06, without phonons or spin–orbit coupling, but for the values that name the coupling", "program": "dft", "known_error": "In our tests on 80 compounds of Cu or Ag, HSE06 missed the measured gap by 0.35 eV on average, and was usually too narrow."}, "notes": ["The change that spin–orbit coupling makes to the gap is from HSE06 made self-consistent with it.", "The remaining notes are on the crystal's structure and ground state.", "The ground state's two gaps alone don't show whether spin–orbit coupling has inverted the bands."], "caution": "Some of these results are doubtful; see the notes after them.", "structure": {"cell": {"a": 13.499, "b": 6.108, "c": 6.079, "beta": 115.28}, "sites": [["Ag", "4c", 0.2451, 0, 0.2891], ["Hg", "2a", 0, 0.4065, 0], ["Ge", "2b", 0, 0.9214, 0.5], ["Te", "4c", 0.1357, 0.1824, 0.8364], ["Se", "4c", 0.1112, 0.7208, 0.3556]], "relaxed_in": "r²SCAN+rVV10", "starting_structure": "a calculated one from the Open Quantum Materials Database"}, "values": {"band_gap_eV": 0.58, "gap_type": "direct", "valence_top_at": "Γ", "conduction_bottom_at": "Γ", "least_direct_gap_eV": 0.58, "band_gap_with_spin_orbit_eV": 0.43, "least_direct_gap_with_spin_orbit_eV": 0.43}, "ground_state": {"method": "r²SCAN+rVV10", "program": "dft", "energy_above_hull_meV_per_atom": 32, "band_gap_eV": 0.23, "band_gap_with_spin_orbit_eV": 0.13, "magnetic_order": "none"}, "notes_on_the_results": {"notes": ["In so narrow a gap the coupling may have inverted the bands, which this calculation doesn't check.", "The remaining notes are on the crystal's structure and ground state.", "The crystal's relaxation moved far from the starting structure."]}, "run_times": {"this_property": ["HSE06 single point with band energies, 6 runs (8 atoms): from 23 s (32 k-points, bands at 2 k-points) to 54 s (75 k-points, bands at 5 k-points) on 16 vCPUs, summing to 3.8 min.", "HSE06 single point, 3 runs (8 atoms): from 52 s (32 k-points) to 2.5 min (75 k-points) on 16 vCPUs, summing to 4.5 min.", "HSE06+SOC single point with band energies, 4 runs (8 atoms, 42 k-points): from 2.3 min (bands at 1 k-point) to 3.9 min (bands at 10 k-points) on 32 vCPUs (AMD EPYC), summing to 13 min.", "Together these used 9.1 vCPU-hours."]}}